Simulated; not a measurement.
{"formula": "Na4NpSe5", "space_group": "I4/m", "property": "Mössbauer parameters", "of": {"nucleus": "237Np"}, "method": {"name": "r²SCAN+rVV10", "program": "dft", "known_error": "In our tests its isomer shifts missed 6 measured ones by 6 mm/s on average, of a range of 92."}, "notes": ["The parameters are for atoms at rest. They are calculated with harder PAW data than usual. Velocities are for the γ ray of 59.54 keV. The coupling is eQVzz, for the ground level's tabulated quadrupole moment Q of +3886 mb (Stone, IAEA, INDC(NDS)-0833, 2021).", "The isomer shift is against NpAl₂, from the density at the nucleus by a straight line that is fitted to the measured shifts of 6 sites. So few sites, of which only one is in a metal, make the known error itself unsure. The one of Np(VI) was missed by 16 mm/s when it was left out of the fit. We haven't compared this nucleus's calculated couplings with measured ones.", "Spin–orbit coupling is left out, which can move the gradients at and beside Np. In our tests it moved some heavy elements' by next to nothing, and Bi's in Bi₂Se₃ by over half.", "The gradients are those of the magnetic state, whose order, uneven filling of the orbitals or slight distortion can give a site a gradient or an asymmetry that the structure's symmetry forbids.", "The remaining notes are on the crystal's structure and ground state.", "A partly filled 5f shell has several states in r²SCAN, and a calculation can end in one that is up to 0.1 eV per atom above the lowest, with another gap and another ranking of the magnetic orders.", "The ground state's moments on neptunium are the spins alone, without the orbital moments that spin–orbit coupling brings. The real moments on neptunium, and their order, may be quite different, or they may vanish.", "r²SCAN puts the filled 5f levels of neptunium too high and the empty ones too low, so the real gap may be much wider than r²SCAN's.", "The ground state's band edges weren't searched for again with spin–orbit coupling, so its gap with that may be too wide. The ground state's two gaps alone don't show whether spin–orbit coupling has inverted the bands.", "r²SCAN+rVV10 can choose the wrong magnetic order, or give one to a crystal that really has none."], "structure": {"cell": {"a": 9.266, "c": 5.742}, "sites": [["Na", "8h", 0.1983, 0.402, 0], ["Np", "2a", 0, 0, 0], ["Se", "2b", 0, 0, 0.5], ["Se", "8h", 0.0874, 0.7266, 0]], "relaxed_in": "r²SCAN+rVV10", "starting_structure": "a calculated one, made by putting other elements into a structure from the Materials Project or the Crystallography Open Database and relaxing it with the learned potential PET-OMat"}, "values": {"sites": {"Np": {"isomer_shift_mm_per_s": -22, "quadrupole_coupling_mm_per_s": null}}}, "ground_state": {"method": "r²SCAN+rVV10", "program": "dft", "energy_above_hull_meV_per_atom": 100, "magnetic_order": "antiferromagnetic"}, "notes_on_the_results": {"notes": ["At Np the calculation gives a quadrupole coupling eQVzz of +44.34 mm/s, from Vzz = +22.7 along c (towards a neighbouring Se) and η = 0.02, with Vzz in 10²¹ V/m².", "No quadrupole coupling is given as a value, since the f shell may be partly filled, and this calculation can't be relied on for which of its orbitals are filled.", "No hyperfine field is given, since at Np it usually comes mostly from the 5f electrons' orbital moment, which needs spin–orbit coupling."]}, "run_times": {"this_property": ["r²SCAN+rVV10 single point with electric field gradients (20 atoms, 96 k-points, spin-polarised, 800 eV cutoff): 7.9 min on 16 vCPUs (Intel Xeon)."]}}